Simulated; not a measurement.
{"formula": "NdNiAl", "space_group": "P-62m", "property": "surface energy and work function", "of": {"face": "(1 0 -1 0)", "termination": "Nd, with Ni at 0.53 Å beneath it as cut"}, "method": {"name": "r²SCAN on a slab", "program": "our DFT code", "known_error": "In our r²SCAN tests, work functions were 0.2 eV too low on average and up to 0.7 (37 faces of 16 crystals), and five elements' mean surface energies within 21% of measurement; compounds' are untested."}, "notes": ["The slab has no spin, so any moment that Ni would take up at the face is left out.", "The surface stress is rough: in our test on one face of a metal, it went from 0.8 to 1.9 N/m with the mesh and the thickness.", "The cut breaks 14.0 Nd–Al (3.21 Å), 14.0 Nd–Nd (3.64 Å), 14.0 Nd–Ni (2.92 Å) and 7.0 Ni–Al (2.79 Å) bonds per nm², for the two new faces together.", "The slab is bare and stoichiometric. A learned potential (PET-OMat) chose its cut and starting positions, from which r²SCAN relaxed it. A reconstruction may have been missed, and no other thickness was tried.", "The remaining notes are on the crystal's structure and ground state.", "A real form can lie above another if it is made at high pressure or temperature. DFT can also misrank two forms, as r²SCAN puts rutile above anatase, and hcp Co above bcc.", "Nd is calculated as trivalent, with its 4f electrons held in the core, so their moment and levels are left out. Its PAW file is pslibrary's, regenerated with an added f projector that was set by agreement with VASP."], "caution": "The crystal's structure or ground state is in some doubt; see the notes after the results.", "structure": {"cell": {"a": 7.017, "c": 4.065}, "sites": [["Nd", "3f", 0.4202, 0, 0], ["Ni", "1a", 0, 0, 0], ["Ni", "2d", "1/3", "2/3", 0.5], ["Al", "3g", 0.7745, 0, 0.5]], "relaxed_in": "r²SCAN", "starting_structure": "a calculated one from the Materials Project", "slab": {"atoms": 27, "thickness_A": 18.2, "surface_cell": {"a": 4.06, "b": 7.02, "gamma": 90.0}}}, "values": {"surface_energy_J_per_m2": 1.35, "work_function_eV": 2.65, "tensile_surface_stress_averaged_over_directions_N_per_m": 1.0, "outer_atoms_move_out_from_slab_middle_A": {"Nd": -0.12}}, "ground_state": {"method": "r²SCAN", "program": "our DFT code", "energy_above_hull_meV_per_atom": 7, "magnetic_order_without_4f_moments": "none"}, "notes_on_the_results": {"notes": ["The remaining notes are on the crystal's structure and ground state.", "The crystal lies 7 meV per atom above another structure of this formula, one built by analogy with a form of LaNiAl, in space group Pnma."]}, "run_times": {"this_property": ["The learned potential PET-OMat, first guess at the structure, which DFT may not use (9 atoms): 13 s on 4 vCPUs (AMD EPYC).", "The learned potential PET-OMat, screening and relaxations of candidate slabs, 3 runs (at most 112 atoms): from 24 s (1 face) to 3.5 min (11 faces) on 16 vCPUs, summing to 4.7 min.", "Our DFT code, r²SCAN relaxation in a fixed cell, 3 runs (27 atoms, cell with vacuum): from 26 s (27 k-points, 6 steps) to 55 s (54 k-points, 5 steps) on 16 vCPUs (AMD EPYC), summing to 1.9 min.", "Our DFT code, r²SCAN single point, 4 runs: from 31 s (9 atoms, 1,024 k-points) to 1.9 min (9 atoms, 1,232 k-points) on 4 vCPUs, summing to 5.5 min.", "Our DFT code, r²SCAN single point, 2 runs (27 atoms, cell with vacuum): 24 s (64 k-points) and 51 s (112 k-points) on 16 vCPUs (AMD EPYC).", "Together these used 2.5 vCPU-hours.", "These runs were for 3 cuts of its faces together."]}}